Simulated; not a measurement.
{"formula": "RuRh6Ga", "space_group": "P4/mmm", "property": "Mössbauer parameters", "of": {"nucleus": "99Ru"}, "method": {"name": "r²SCAN", "program": "dft", "known_error": "In our tests its isomer shifts missed 11 measured ones by 0.06 mm/s on average, of a range of 1.9."}, "notes": ["The parameters are for atoms at rest. Velocities are for the γ ray of 89.4 keV. The coupling is eQVzz, for the excited level's tabulated quadrupole moment Q of +231 mb (Stone, IAEA, INDC(NDS)-0833, 2021).", "The isomer shift is against Ru metal, from the density at the nucleus by a straight line that is fitted to the measured shifts of 11 sites. Four of those are complex ions, which we calculated in salts of our own choice. We haven't compared this nucleus's calculated couplings with measured ones."], "values": {"sites": {"Ru": {"isomer_shift_mm_per_s": -0.07, "quadrupole_coupling_mm_per_s": -0.04, "Vzz_1e21_V_per_m2": -0.49, "asymmetry": 0, "Vzz_axis": "along c"}}}, "structure": {"cell": {"a": 3.795, "c": 7.615}, "sites": [["Ru", "1a", 0, 0, 0], ["Rh", "1c", 0.5, 0.5, 0], ["Rh", "1d", 0.5, 0.5, 0.5], ["Rh", "4i", 0, 0.5, 0.2451], ["Ga", "1b", 0, 0, 0.5]], "relaxed_in": "r²SCAN", "starting_structure": "a calculated one from the Alexandria database"}, "ground_state": {"method": "r²SCAN", "program": "dft", "energy_above_hull_meV_per_atom": 9, "magnetic_order": "none"}, "notes_on_the_results": {"notes": ["By Löwdin's projections, Ru's d orbitals hold 7.14 electrons, and dxy + dx²−y² − (dxz + dyz)/2 − dz² is +0.02, with z along the axis of Vzz. These counts move charge from anions to cations, so they compare only between sites with like neighbours, and to about 0.03 electron. A positive imbalance makes Vzz more positive, but uneven p orbitals, which aren't counted, often outweigh it."]}, "run_times": {"this_property": ["r²SCAN single point with electric field gradients (8 atoms, 3,584 k-points): 17 s on 16 vCPUs (AMD EPYC).", "r²SCAN single point with electric field gradients (8 atoms, 1,690 k-points): 32 s on 4 vCPUs (AMD EPYC).", "r²SCAN single point (8 atoms, 810 k-points): 25 s on 4 vCPUs (AMD EPYC).", "Together these used 8.3 vCPU-minutes."]}}